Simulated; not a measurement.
{"formula": "Cs2Mg2W3O12", "space_group": "P2_13", "property": "refractive index and optical absorption", "method": {"name": "r²SCAN by independent particles, moved to HSE06's gap, without excitons, local fields, phonons or spin–orbit coupling", "program": "dft", "known_error": "In our tests on 54 crystals with direct gaps over 1.2 eV, it missed the refractive index measured below the gap by 3% on average, while Abbe numbers were about a quarter too high, and absorption near the edge was often only half the measured."}, "notes": ["If p, d or f levels of W form a band edge, spin–orbit coupling mixes them, which can brighten a weak or forbidden transition, though not one that parity forbids.", "The onsets share the error of HSE06's gap. In our tests on 35 oxides of early transition metals to which it gave over 4 eV, HSE06's gap was always wider than the measured one, mostly an edge of absorption, by 1.0 eV on average.", "The remaining notes are on the crystal's structure and ground state.", "In a wide-gap oxide of Ti, V, Nb, Ta, Mo or W, the gap in r²SCAN is typically 0 to 15% below the measured edge of absorption, by our tests."], "values": {"refractive_index_at_long_wavelengths": 1.79, "electronic_permittivity": 3.21, "refractive_index_at_589_nm": 1.82, "abbe_number": 42, "onset_of_direct_absorption_at_1_per_μm_eV": 6.5, "onset_above_band_gap_eV": 0.11, "onset_of_direct_absorption_at_10_per_μm_eV": 6.55, "direct_absorption_at_589_nm_per_μm": 0, "efficiency_of_an_ideal_solar_cell_0.5_μm_thick_by_direct_absorption_percent": 0.0}, "structure": {"cell": {"a": 10.913}, "sites": [["Cs", "4a", 0.0719, 0.0719, 0.0719], ["Cs", "4a", 0.2925, 0.2925, 0.2925], ["Mg", "4a", 0.5872, 0.5872, 0.5872], ["Mg", "4a", 0.8634, 0.8634, 0.8634], ["W", "12b", 0.0516, 0.7238, 0.1265], ["O", "12b", -0.0006, 0.0708, 0.3547], ["O", "12b", 0.0136, 0.9627, 0.8005], ["O", "12b", 0.0281, 0.8028, 0.2671], ["O", "12b", 0.0794, 0.2078, 0.7311]], "relaxed_in": "r²SCAN", "starting_structure": "a measured one from the Crystallography Open Database"}, "ground_state": {"method": "r²SCAN", "program": "dft", "energy_above_hull_meV_per_atom": 0, "magnetic_order": "none"}, "notes_on_the_results": {"notes": ["Every transition is moved up by 1.00 eV, which makes the least direct gap 6.41 eV, as in HSE06. That is also its band gap, to within 0.02 eV.", "The transition across r²SCAN's least direct gap, at Γ, is forbidden or nearly so: its Kane energy 2|p|²/m is under 0.01 eV. The first transition at that point whose mean Kane energy is 1 eV or more lies 0.17 eV higher.", "Up to 13 eV, the mean ε₂, smoothed by 0.1 eV, has peaks of 6.1 at 7.0 eV, 3.6 at 8.7 eV, 3.7 at 9.8 eV and 4.2 at 10.8 eV."]}, "run_times": {"this_property": ["HSE06 single point with band energies (76 atoms, 4 k-points, bands at 3 k-points): 71 s on 32 vCPUs (AMD EPYC).", "r²SCAN single point with independent-particle optics (76 atoms, 3×3×3 k-mesh, 319 empty bands, k·p interpolation between the k-points): 16 min on 16 vCPUs (AMD EPYC).", "r²SCAN single point with independent-particle optics (76 atoms, 3×3×3 k-mesh, 1 k-point for the optics, 216 empty bands): 6.4 min on 4 vCPUs (Intel Xeon Platinum 8259CL).", "Together these used 5.2 vCPU-hours."]}}